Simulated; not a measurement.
{"formula": "CsNaPdAs2", "space_group": "Cmcm", "property": "Bader charges", "method": {"name": "r²SCAN+rVV10, with Bader's analysis of the density", "program": "our DFT code", "known_error": "In our tests on over 100 crystals, our DFT code's and VASP's mean charges of an element differed by 0.01 e in the median, and by about 0.3 e at most, in perchlorates, where our DFT code's match a calculation with all the electrons."}, "notes": ["A Bader charge is not an oxidation state: in a salt it's usually smaller, and in an alloy it also counts how the atoms share the space.", "Our own script averages the atoms' charges, and gives any maximum of the density on a bond between two like atoms of a non-metal or metalloid to those atoms."], "caution": "The crystal's structure or ground state is in some doubt; see the notes after the results.", "structure": {"cell": {"a": 6.901, "b": 12.899, "c": 5.986}, "sites": [["Cs", "4c", 0, 0.4006, 0.25], ["Na", "4c", 0, 0.799, 0.25], ["Pd", "4a", 0, 0, 0], ["As", "8g", 0.1739, 0.125, 0.25]], "relaxed_in": "r²SCAN+rVV10", "starting_structure": "a calculated one, made by putting other elements into a structure from the Materials Project or the Crystallography Open Database and relaxing it with the learned potential PET-OMat"}, "values": {"mean_charges_e": {"Cs": 0.7, "Na": 0.84, "Pd": -0.32, "As": -0.61}, "mean_basin_volumes_Å3": {"Cs": 35.2, "Na": 10.5, "Pd": 22.4, "As": 32.6}}, "ground_state": {"method": "r²SCAN+rVV10", "program": "our DFT code", "energy_above_hull_meV_per_atom": 1, "magnetic_order": "none"}, "notes_on_the_results": {"notes": ["The remaining notes are on the crystal's structure and ground state.", "At its size, the gap in r²SCAN+rVV10 is typically 20 to 40% too narrow, by our tests, and can be under half the real one."]}, "run_times": {"this_property": ["Our DFT code, r²SCAN+rVV10 single point with Bader charges (10 atoms, 160 k-points): 29 s on 4 vCPUs (AMD EPYC)."]}}